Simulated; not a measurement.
{"material": "amorphous SiO₂/largely crystalline HfO₂ with an oxide layer of 75% Y and 25% Nb", "family": "dipole layers between amorphous silica and largely crystalline hafnia", "design": {"dopant": "Nb", "codopant": "Y", "share": 75}, "added_cations_1e14_per_cm2": {"Nb": 1.81, "Y": 5.44}, "method": "Learned potentials made this structure. NEP89 quenched the two films, and PET-MAD relaxed them, and then, with every mass set to 25 u, melted the middle of the stack at 5000 K, held it at 3200 K for 4.5 ps, cooled it to 1400 K in 9 ps and then to 100 K, and relaxed it. r²SCAN at 500 eV (PAW, Γ point, dipole correction) then relaxed it for up to 12 steps, towards 0.12 eV/Å. Atoms tagged 0 stayed where the potentials put them, and those tagged 2 moved as one body. The undoped stacks' and crystalline oxides' values were calculated beforehand in the DFT code, with the same PAW files. A threshold shift is the vacuum step of a blank, which is the same stack with a layer of HfO₂, less this stack's.", "check_against_measurements": "This method missed its check: for six elements, differences between mean shifts were 0.32 V off, where 0.25 was allowed and predicting no change gives 0.44. That supports a large change's direction, and not its size. The other quantities are unchecked. No measured shift was compared for Nb. Measured with Y alone, in other stacks: −0.14 V for 0.1 nm of its oxide, and −0.22 V for 0.7 nm (Zheng et al., IEEE Transactions on Electron Devices, 2022).", "limits": "There is no silicon channel, gate metal or fixed charge, and the layer was put at the interface by hand. The potentials have no explicit long-range electrostatics. PET-MAD's energies favour large dipoles more than r²SCAN's do, so it probably exaggerates differences between layers. The slab's free faces can set its gap. The melt's height is fixed by an assumed volume for each oxide, which the added thickness mostly repeats.", "note": "This is one small glass. Its step scatters from glass to glass by 0.6 to 1.2 V, depending on the layer, so only the mean of many is a prediction. A state's shares are as the DFT code divides it among the atoms, and another division would give other shares.", "zero_of_the_shifts": "The blank only adds HfO₂ to HfO₂, which should shift nothing, yet its vacuum step lies 0.26 ± 0.05 V from that of the stack with no layer, for an unknown cause. So the zero of these shifts is unsure by about that much, and those from the blank were mostly more negative than the measured ones.", "threshold_shift_of_all_cells_V": {"mean": -0.374, "standard_error": 0.071, "cells": 128, "mean_from_the_stack_with_no_layer": -0.109}, "r2SCAN": {"vacuum_step_hafnia_less_silica_eV": -1.239, "slab_gap_eV": 3.64, "highest_filled_state_shares": {"O": 0.95, "Si": 0.0, "Hf": 0.03, "Y": 0.01, "Nb": 0.0}, "lowest_empty_state_shares": {"O": 0.32, "Si": 0.0, "Hf": 0.06, "Y": 0.02, "Nb": 0.59}, "threshold_shift_V": -0.305, "largest_force_left_eV_per_angstrom": 0.081, "dopants": {"Nb": {"effective_coordination_number": 5.02, "oxygen_bond_angstrom": 1.962, "share_of_its_oxygens_on_Si": 0.0, "share_of_its_oxygens_on_Hf": 0.64}, "Y": {"effective_coordination_number": 5.21, "oxygen_bond_angstrom": 2.261, "share_of_its_oxygens_on_Si": 0.32, "share_of_its_oxygens_on_Hf": 0.48}}, "Si_O_Si_bridges": 44, "oxygens_on_one_Si": 8, "O_O_bonds": 0}, "structure_from_the_learned_potentials": {"cell_angstrom": [10.5, 10.5, 30.0], "elements": "O Si Si Si O O O Si O O O O O O O Si O O Si Si O O Si O O Si O O Si O Si O Si O Si O O O Si O O O O O Si Si O O O Si O O O O Si O O Si O O O O O Si O Si O Si Si Si O O O O O Hf O Hf O O Hf Hf Hf Hf Hf O O O Hf O O O O Hf O Hf O O O O O O O O O O O O O Hf O Hf Hf O Hf Hf O O O O Hf Hf O O O Hf O O Hf O Hf Hf Hf O O O Hf O O O O Hf O O O O O Y O O O Y Y O O Y Y O O Nb O O Nb O Y O", "tags": "1110101001101010110001001000111010000111111011110110101010000101001110101111211111112121212222212212122212221221222111112111222111222211221221211111111111111111111111", "positions_angstrom": [[10.493, 10.13, 12.075], [6.55, 9.188, 10.83], [1.316, 9.935, 11.159], [6.634, 8.382, 7.749], [9.386, 2.879, 12.758], [3.826, 2.789, 9.064], [7.941, 9.436, 11.684], [9.465, 2.589, 8.517], [0.504, 2.255, 8.053], [8.378, 4.272, 10.782], [1.222, 8.628, 10.213], [0.215, 10.23, 8.01], [5.917, 7.737, 11.159], [9.564, 5.928, 6.329], [5.413, 10.252, 11.334], [0.152, 10.073, 6.375], [0.553, 3.757, 10.856], [1.183, 7.715, 13.515], [8.408, 1.641, 6.08], [4.251, 2.934, 7.524], [5.741, 6.997, 7.751], [4.243, 0.627, 13.694], [5.97, 5.375, 7.672], [7.142, 5.053, 6.608], [10.178, 6.911, 11.396], [5.689, 0.572, 6.342], [8.088, 7.968, 7.206], [10.138, 7.206, 8.64], [9.558, 3.249, 11.211], [1.474, 5.392, 12.603], [6.804, 4.464, 10.643], [8.391, 1.663, 7.715], [4.127, 2.984, 10.598], [6.766, 9.087, 9.191], [2.854, 0.858, 6.388], [1.548, 0.157, 5.716], [4.211, 0.313, 5.672], [1.32, 0.763, 10.217], [0.507, 7.192, 10.014], [6.564, 5.405, 11.938], [5.689, 3.291, 11.003], [0.21, 7.744, 16.007], [3.233, 4.212, 11.153], [4.683, 4.481, 7.225], [0.534, 8.632, 14.705], [5.882, 6.806, 12.464], [9.639, 5.961, 13.835], [9.299, 2.114, 10.064], [3.076, 2.492, 6.463], [8.308, 2.273, 13.863], [1.627, 5.991, 9.973], [6.43, 4.784, 9.108], [9.469, 8.879, 14.041], [9.149, 4.119, 8.12], [0.293, 6.484, 12.89], [2.651, 0.53, 7.998], [2.753, 9.88, 11.913], [9.586, 7.378, 7.106], [9.504, 0.503, 5.681], [8.792, 3.213, 5.681], [6.974, 1.133, 5.491], [3.722, 1.734, 11.473], [6.045, 9.573, 6.836], [4.087, 0.299, 12.129], [5.433, 1.809, 7.379], [8.686, 4.574, 6.626], [8.697, 2.8, 15.375], [9.055, 9.906, 12.806], [1.734, 4.839, 11.122], [1.196, 0.878, 8.632], [6.788, 2.678, 13.628], [10.424, 8.464, 6.209], [8.44, 2.598, 20.833], [4.248, 8.762, 15.525], [10.407, 5.785, 19.401], [4.857, 6.35, 19.083], [10.104, 1.279, 22.694], [3.307, 3.692, 20.274], [4.922, 5.008, 20.666], [8.185, 5.154, 20.443], [4.682, 1.213, 18.313], [10.043, 4.123, 20.398], [10.069, 9.092, 20.271], [6.704, 8.947, 20.378], [6.604, 5.058, 24.082], [0.022, 0.604, 20.141], [4.856, 9.01, 24.446], [4.894, 2.448, 20.628], [4.856, 7.642, 22.976], [5.11, 6.951, 17.154], [3.1, 3.807, 22.496], [6.604, 6.526, 22.688], [10.108, 3.807, 22.499], [10.104, 5.056, 24.085], [3.102, 1.278, 22.691], [8.842, 1.45, 19.106], [4.851, 3.76, 24.447], [1.357, 9.006, 24.448], [4.848, 2.951, 17.066], [10.103, 6.526, 22.692], [5.604, 9.914, 18.933], [1.356, 3.76, 24.459], [1.353, 0.949, 24.509], [8.354, 0.953, 24.508], [6.548, 7.455, 13.768], [8.35, 6.204, 24.506], [6.611, 3.805, 22.499], [4.855, 0.951, 24.501], [1.215, 9.226, 18.867], [4.855, 2.392, 22.975], [6.612, 9.055, 22.493], [3.397, 0.001, 15.416], [1.353, 7.641, 22.973], [1.353, 6.203, 24.506], [8.355, 7.643, 22.974], [1.535, 0.73, 18.683], [4.834, 7.915, 20.783], [7.43, 8.624, 16.312], [9.534, 3.366, 18.6], [1.234, 7.952, 20.945], [10.104, 10.303, 24.079], [2.946, 8.818, 20.289], [2.874, 2.428, 18.668], [8.533, 5.68, 17.15], [3.106, 6.527, 22.692], [6.606, 10.306, 24.078], [10.106, 9.056, 22.492], [8.19, 10.183, 19.846], [6.597, 3.733, 20.259], [8.411, 7.856, 20.907], [1.353, 2.394, 22.983], [8.356, 2.396, 22.98], [3.103, 10.303, 24.078], [8.359, 3.761, 24.457], [3.177, 0.224, 19.939], [6.315, 5.102, 15.112], [3.103, 5.055, 24.083], [6.608, 1.277, 22.688], [6.455, 4.917, 18.605], [4.856, 6.203, 24.509], [8.358, 9.01, 24.449], [5.758, 8.945, 17.055], [3.103, 9.055, 22.491], [10.308, 1.199, 17.627], [1.351, 3.218, 20.745], [3.012, 0.227, 17.382], [8.508, 0.679, 13.613], [8.276, 6.994, 15.173], [3.482, 4.856, 18.587], [4.47, 6.179, 12.946], [1.518, 9.883, 14.961], [10.49, 3.168, 16.57], [1.059, 7.04, 17.912], [1.405, 4.868, 16.994], [5.302, 0.402, 16.544], [4.608, 6.662, 15.079], [6.898, 3.813, 16.742], [2.047, 2.439, 16.079], [3.127, 7.444, 18.847], [3.058, 3.827, 16.803], [3.675, 4.608, 15.215], [9.489, 7.93, 18.608], [8.433, 6.378, 18.893], [6.757, 7.485, 18.989], [5.196, 4.005, 13.52], [6.894, 2.184, 18.693]]}, "structure_after_r2SCAN": {"cell_angstrom": [10.5, 10.5, 30.0], "elements": "O Si Si Si O O O Si O O O O O O O Si O O Si Si O O Si O O Si O O Si O Si O Si O Si O O O Si O O O O O Si Si O O O Si O O O O Si O O Si O O O O O Si O Si O Si Si Si O O O O O Hf O Hf O O Hf Hf Hf Hf Hf O O O Hf O O O O Hf O Hf O O O O O O O O O O O O O Hf O Hf Hf O Hf Hf O O O O Hf Hf O O O Hf O O Hf O Hf Hf Hf O O O Hf O O O O Hf O O O O O Y O O O Y Y O O Y Y O O Nb O O Nb O Y O", "tags": "1110101001101010110001001000111010000111111011110110101010000101001110101111211111112121212222212212122212221221222111112111222111222211221221211111111111111111111111", "positions_angstrom": [[10.384, 10.167, 12.07], [6.443, 9.195, 10.803], [1.225, 9.957, 11.178], [6.634, 8.382, 7.749], [9.308, 2.813, 12.754], [3.826, 2.789, 9.064], [7.832, 9.408, 11.644], [9.465, 2.589, 8.517], [0.504, 2.255, 8.053], [8.305, 4.21, 10.797], [1.132, 8.638, 10.258], [0.215, 10.23, 8.01], [5.729, 7.785, 11.134], [9.564, 5.928, 6.329], [5.325, 10.296, 11.284], [0.152, 10.073, 6.375], [0.462, 3.737, 10.82], [0.991, 7.65, 13.513], [8.408, 1.641, 6.08], [4.251, 2.934, 7.524], [5.741, 6.997, 7.751], [4.16, 0.629, 13.679], [5.97, 5.375, 7.672], [7.142, 5.053, 6.608], [10.048, 6.888, 11.374], [5.689, 0.572, 6.342], [8.088, 7.968, 7.206], [10.138, 7.206, 8.64], [9.488, 3.198, 11.209], [1.277, 5.322, 12.63], [6.751, 4.487, 10.653], [8.391, 1.663, 7.715], [4.04, 3.013, 10.599], [6.766, 9.087, 9.191], [2.854, 0.858, 6.388], [1.548, 0.157, 5.716], [4.211, 0.313, 5.672], [1.288, 0.772, 10.218], [0.439, 7.199, 10.043], [6.558, 5.496, 11.887], [5.572, 3.385, 11.009], [-0.049, 7.72, 15.954], [3.104, 4.2, 11.154], [4.683, 4.481, 7.225], [0.305, 8.596, 14.657], [5.712, 6.792, 12.395], [9.409, 5.928, 13.792], [9.261, 2.076, 10.048], [3.076, 2.492, 6.463], [8.113, 2.245, 13.762], [1.568, 6.013, 10.031], [6.43, 4.784, 9.108], [9.271, 8.836, 13.966], [9.149, 4.119, 8.12], [0.097, 6.428, 12.88], [2.651, 0.53, 7.998], [2.667, 9.903, 11.93], [9.586, 7.378, 7.106], [9.504, 0.503, 5.681], [8.792, 3.213, 5.681], [6.974, 1.133, 5.491], [3.655, 1.774, 11.498], [6.045, 9.573, 6.836], [4.011, 0.321, 12.114], [5.433, 1.809, 7.379], [8.686, 4.574, 6.626], [8.369, 2.77, 15.296], [8.924, 9.901, 12.759], [1.614, 4.829, 11.143], [1.196, 0.878, 8.632], [6.63, 2.659, 13.391], [10.424, 8.464, 6.209], [8.073, 2.506, 20.687], [3.968, 8.699, 15.402], [10.048, 5.686, 19.299], [4.509, 6.286, 18.952], [9.729, 1.198, 22.55], [2.939, 3.617, 20.125], [4.569, 4.931, 20.53], [7.829, 5.07, 20.333], [4.333, 1.146, 18.216], [9.676, 4.019, 20.265], [9.714, 9.022, 20.138], [6.349, 8.873, 20.251], [6.229, 4.977, 23.939], [-0.336, 0.537, 19.985], [4.48, 8.929, 24.303], [4.526, 2.367, 20.456], [4.481, 7.561, 22.833], [4.796, 6.884, 17.023], [2.725, 3.726, 22.353], [6.229, 6.444, 22.544], [9.732, 3.726, 22.356], [9.729, 4.975, 23.942], [2.727, 1.197, 22.548], [8.486, 1.356, 18.952], [4.476, 3.679, 24.304], [0.982, 8.925, 24.305], [4.509, 2.89, 16.959], [9.728, 6.445, 22.549], [5.236, 9.838, 18.828], [0.981, 3.678, 24.316], [0.978, 0.868, 24.366], [7.979, 0.872, 24.364], [6.282, 7.432, 13.748], [7.975, 6.123, 24.362], [6.236, 3.724, 22.356], [4.48, 0.87, 24.358], [0.877, 9.16, 18.742], [4.48, 2.311, 22.832], [6.236, 8.974, 22.35], [3.164, -0.049, 15.308], [0.978, 7.56, 22.83], [0.978, 6.122, 24.363], [7.98, 7.562, 22.831], [1.181, 0.65, 18.521], [4.474, 7.832, 20.648], [7.17, 8.591, 16.265], [9.164, 3.283, 18.461], [0.876, 7.865, 20.793], [9.729, 10.222, 23.936], [2.592, 8.756, 20.148], [2.501, 2.376, 18.521], [8.22, 5.616, 17.044], [2.731, 6.446, 22.548], [6.231, 10.225, 23.935], [9.731, 8.974, 22.349], [7.834, 10.098, 19.712], [6.238, 3.655, 20.124], [8.049, 7.775, 20.769], [0.978, 2.313, 22.839], [7.981, 2.315, 22.837], [2.728, 10.222, 23.935], [7.984, 3.68, 24.314], [2.817, 0.167, 19.8], [6.02, 5.011, 15.013], [2.728, 4.974, 23.94], [6.233, 1.196, 22.545], [6.139, 4.859, 18.488], [4.481, 6.122, 24.366], [7.982, 8.928, 24.306], [5.469, 8.877, 16.949], [2.728, 8.974, 22.348], [9.965, 1.133, 17.478], [0.987, 3.13, 20.606], [2.698, 0.178, 17.246], [8.332, 0.648, 13.573], [8.026, 6.973, 15.113], [3.135, 4.795, 18.458], [4.317, 6.08, 12.797], [1.27, 9.86, 14.869], [10.172, 3.117, 16.454], [0.721, 6.947, 17.844], [1.076, 4.807, 16.88], [5.01, 0.336, 16.458], [4.316, 6.602, 14.947], [6.592, 3.73, 16.652], [1.716, 2.387, 15.93], [2.791, 7.387, 18.7], [2.729, 3.763, 16.663], [3.37, 4.561, 15.092], [9.154, 7.847, 18.502], [8.082, 6.293, 18.792], [6.408, 7.424, 18.86], [4.976, 3.93, 13.442], [6.545, 2.111, 18.557]]}, "run_times": ["melt and quench of 2 cells with the learned potential PET-MAD, 64 runs (166 atoms): 2,129 to 5,341 s each on 4 vCPUs (AMD EPYC, Intel Xeon).", "r²SCAN relaxation, 128 runs (166 atoms): 112 to 781 s each on 16 vCPUs (AMD EPYC, Intel Xeon).", "HSE06 single point, 4 runs (166 atoms): 390 to 720 s each on 16 vCPUs (AMD EPYC, Intel Xeon)."]}